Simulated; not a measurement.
{"formula": "Cs2NaMg2H7", "space_group": "I4/mmm", "property": "refractive index and optical absorption", "method": {"name": "r²SCAN+rVV10 by independent particles, moved to HSE06's gap, without excitons, local fields, phonons or spin–orbit coupling", "program": "dft", "known_error": "In our tests on 54 crystals with direct gaps over 1.2 eV, it missed the refractive index measured below the gap by 3% on average, while Abbe numbers were about a quarter too high, and absorption near the edge was often only half the measured."}, "notes": ["Coordinates of k are in the reciprocal axes of the conventional cell.", "The remaining notes are on the crystal's structure and ground state.", "The gap in r²SCAN+rVV10 is typically 20 to 30% too narrow, by our tests."], "structure": {"cell": {"a": 4.084, "c": 22.3}, "sites": [["Cs", "4e", 0, 0, 0.1838], ["Na", "2a", 0, 0, 0], ["Mg", "4e", 0, 0, 0.4169], ["H", "2b", 0, 0, 0.5], ["H", "4e", 0, 0, 0.3299], ["H", "8g", 0, 0.5, 0.0824]], "relaxed_in": "r²SCAN+rVV10", "starting_structure": "a calculated one from the Alexandria database"}, "values": {"refractive_index_at_long_wavelengths": 1.85, "electronic_permittivity": 3.41, "refractive_index_at_589_nm": 1.9, "refractive_index_at_589_nm_by_polarisation": {"across c": 1.91, "along c": 1.88}, "birefringence_at_long_wavelengths": 0.022, "birefringence_at_589_nm": 0.024, "abbe_number": 22, "onset_of_direct_absorption_at_1_per_μm_eV": 4.06, "onset_above_band_gap_eV": 0.03, "onset_of_direct_absorption_at_10_per_μm_eV": 4.74, "direct_absorption_at_589_nm_per_μm": 0, "efficiency_of_an_ideal_solar_cell_0.5_μm_thick_by_direct_absorption_percent": 0.0}, "ground_state": {"method": "r²SCAN+rVV10", "program": "dft", "energy_above_hull_meV_per_atom": 39, "magnetic_order": "none"}, "notes_on_the_results": {"notes": ["Every transition is moved up by 0.53 eV, which makes the least direct gap 4.05 eV, as in HSE06. That is also its band gap, to within 0.02 eV.", "The transition across r²SCAN+rVV10's least direct gap, at the zone-boundary point k = (0.5, 0, 0.5), is weak: its Kane energy 2|p|²/m is 0.59 eV, as a mean over polarisations (0.52 across c and 0.72 along c). The first transition at that point whose mean Kane energy is 1 eV or more lies 0.66 eV higher.", "The polarisations' onsets lie close together: their spread, from where one reaches 1 per μm to where all do, is 0.01 eV.", "Up to 11 eV, the mean ε₂, smoothed by 0.1 eV, has a peak of 6.4 at 6.7 eV.", "The onsets share the error of HSE06's gap. In our tests on crystals other than halides to which it gave 4 to 6 eV, HSE06 missed 14 measured band gaps by 0.4 eV on average, nearly always too narrow, and 28 edges of absorption by as much, either way."]}, "run_times": {"this_property": ["HSE06 single point with band energies (12 atoms, 25 k-points, bands at 7 k-points): 11 s on 16 vCPUs (Intel Xeon).", "r²SCAN+rVV10 single point with independent-particle optics (12 atoms, 100 k-points, 50-point k-mesh for the optics, 66 bands, k·p interpolation between the k-points): 26 s on 4 vCPUs (Intel Xeon).", "r²SCAN+rVV10 single point with independent-particle optics (12 atoms, 100 k-points, 1 k-point for the optics, 23 empty bands): 15 s on 4 vCPUs (Intel Xeon).", "Together these used 5.7 vCPU-minutes."]}}